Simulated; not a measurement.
{"formula": "Mg3TeO6", "space_group": "R3", "property": "point defect", "of": {"defect": "interstitial H"}, "method": {"name": "r²SCAN supercell at one k-point, searched from several starting structures in PBEsol, corrected for its size, and set against HSE06's band edges", "program": "VASP 6.6.1, with our DFT code for the band edges and the permittivity, and pydefect 0.10.1 for the correction"}, "notes": ["Charges from +1 to −1 were calculated, in a supercell of 80 atoms whose images lie 10.3 Å apart. There, at one mean-value k-point, away from Γ, VASP relaxed twelve defect structures with PBEsol, and then, with r²SCAN, the best at each charge that the defect held. A relaxation stops, often at its first step in the second functional, once it is predicted to gain under 4 meV more in the first or 8 meV in the second, and that gain is counted. One that runs out of steps may have up to 50 meV left. The size correction (after Kumagai and Oba) uses a static permittivity of 8.3 to 10.4 by axis.", "The remaining notes are on the crystal's structure and ground state.", "The gap in r²SCAN is typically 20 to 30% too narrow, by our tests."], "caution": "Some of these results are doubtful; see the notes after them.", "values": {"host_band_gap_eV": 5.04, "stable_charges": [1, 0, -1], "transition_levels": [{"charges": "+1/0", "above_valence_band_eV": 4.16, "below_conduction_band_eV": 0.88}, {"charges": "0/-1", "above_valence_band_eV": 4.24, "below_conduction_band_eV": 0.8}], "formation_energy_with_fermi_level_at_valence_band_top_eV": {"+1": -2.06, "0": 2.09, "-1": 6.33}, "formation_energy_with_fermi_level_in_mid_gap_eV": 0.45, "growth_for_these_energies": {"favours_the_defect": "most", "chemical_potentials_from_elements_at_0_K_eV": {"H": -0.8}, "in_equilibrium_with": ["elemental Te", "solid Mg(OH)₂ from the Materials Project"]}, "unpaired_electrons": {"+1": 0, "0": 1, "-1": 0}, "capture_of_a_carrier": {"charge_before": 0, "captures": "hole", "zero_phonon_line_eV": 4.16, "relaxation_energy_eV": 1.55, "mean_phonon_energy_meV": 67, "huang_rhys_factor": 23.0, "classical_barrier_to_nonradiative_capture_eV": 1.1, "emission_peak_if_radiative_eV": 2.61, "emission_width_at_300_K_eV": 0.82}}, "structure": {"cell": {"a": 5.146, "c": 13.839}, "sites": [["Mg", "3a", 0, 0, 0], ["Mg", "3a", 0, 0, 0.2104], ["Mg", "3a", 0, 0, 0.4938], ["Te", "3a", 0, 0, 0.6991], ["O", "9b", 0.0352, 0.6983, 0.7698], ["O", "9b", 0.0451, 0.372, 0.2761]], "relaxed_in": "r²SCAN", "starting_structure": "a calculated one from the Open Quantum Materials Database"}, "ground_state": {"method": "r²SCAN", "program": "our DFT code", "energy_above_hull_meV_per_atom": 10, "magnetic_order": "none"}, "notes_on_the_results": {"notes": ["Aligned by the mean electrostatic potential, HSE06's valence-band top lies 0.87 eV below r²SCAN's, and its conduction-band bottom 0.28 eV above r²SCAN's, whose gap is 3.89 eV with the supercell's settings. These values leave out spin–orbit coupling, which hardly changes the ground state's gap. Unless it is said below, a deep level stays put while those edges move, so its depth changes by that edge's shift.", "At a charge of +1, it has 1 O at 1.02 Å. At a charge of 0, with one unpaired electron and 82% of the atoms' spin on one Te and four O, it has 1 O at 1.00 Å. At a charge of −1, it has 1 O at 0.98 Å.", "From H₂ gas at 1000 K and 1 bar, whatever else that would form, H⁺ costs −2.15 eV with the Fermi level at the valence-band top.", "At a charge of 0 the defect can capture a hole from the valence-band top, which frees 4.16 eV. The atoms then move, by 2.1 amu^½ Å in mass-weighted distance, and give 1.55 eV to phonons, so the emission peaks at 2.61 eV. Of that relaxation, 0.36 eV is the correction for the cell's size, mostly for the ions' polarisation beyond it. The motion and its forces are only those within the cell. By the forces that set off that motion, the phonons' mean energy is 67 meV, and so the Huang–Rhys factor is 23. That makes the band 0.76 eV wide at half its height in the cold, and 0.82 eV at 300 K. The two states' parabolas cross 1.1 eV up, which is the classical barrier to capture without light. Any error in HSE06's gap passes into these energies. Stiff modes rule the phonons' mean energy, so the Huang–Rhys factor is a lower bound. The hole is taken from its band's edge, though by this method it first traps itself in this crystal, by 0.99 eV, which would lower the zero-phonon line by as much. In our tests in GaN, this method's emission peaks were 0.15 to 0.9 eV too low.", "In r²SCAN the lowest state at a charge of −1 came from the proton's own structure, and lies 0.09 eV below the best from the other starting structures. From +1 to that state the H stays bonded to O, and one Te–O bond lengthens from 2.16 to 2.52 Å.", "H is bonded at −1 as it is at +1, so it isn't a hydride there, and the two electrons are on the host.", "H₂ and O₂ are taken as no richer than at 1000 K and 1 bar, and all else is at 0 K. Steam and hydrogen's other gaseous compounds are counted only as solids at 0 K, so in a crystal that hydrogen reduces easily the true formation energy is higher. With the Fermi level less than 2.06 eV above the valence-band top its energy is below zero, so it would form until it had pushed the Fermi level back.", "The charge 0 is stable by only 0.04 eV, which is within this method's error, so it may not be stable at all. Only its likeliest places were calculated, so a lower one may have been missed. Only the nearest neighbours are listed, so longer bonds may be left out. HSE06 often makes so wide a gap too narrow, by a few tenths of an eV or, in the widest, by over 2 eV, so levels may lie further from one edge or both than is given, and one just inside the true gap may be missed. The edges' error also passes into the formation energies of charged states, and of those with a shallow or localised carrier.", "The remaining notes are on the crystal's structure and ground state.", "The crystal lies 10 meV per atom above another structure of this formula, one from the Materials Project in space group R-3."], "on_the_method": {"known_error": "This sort of defect wasn't checked systematically, but donors' levels deeper than 0.1 eV were 0.4 eV from measured ones on average, and anion vacancies' 0.6 eV; formation energies were 0.5 eV off for Schottky and Frenkel pairs, nearly all in halides, and a like calculation of neutral oxygen vacancies was 0.8 eV off."}}, "run_times": {"this_property": ["Our DFT code, r²SCAN single point (10 atoms, 98 k-points): 8 s on 4 vCPUs (Intel Xeon).", "Our DFT code, HSE06 single point with band energies (10 atoms, 4×4×4 k-mesh, bands at 2 k-points): 26 s on 16 vCPUs (Intel Xeon).", "Our DFT code, r²SCAN single point with band energies (10 atoms, 6×6×6 k-mesh, bands at 4 k-points): 10 s on 4 vCPUs (Intel Xeon).", "Our DFT code, r²SCAN DFPT Γ-point phonons, permittivity and Born charges with their ground state (10 atoms, 98 k-points, further k-points of its own for the field's response): 26 s on 16 vCPUs (Intel Xeon).", "pydefect, finite-size charge corrections, 15 runs: 2 to 3 s each on 4 vCPUs (AMD EPYC), summing to 38 s.", "Its runs, timed or not, include those on the perfect crystal, and any on an element, but not those behind its hull of competing phases."]}}